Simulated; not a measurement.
{"formula": "NaSi", "space_group": "C2/c", "property": "point defect", "of": {"defect": "Si vacancy", "site": ["Si", "8f", 0.0644, 0.1973, 0.6912]}, "method": {"name": "DD-RSH-CAM supercell at one k-point, with the atoms held where r²SCAN left them after a search in PBEsol, and corrected for its size", "program": "VASP 6.6.1, with our DFT code for the band gap and the permittivities, and pydefect 0.10.1 for the correction"}, "notes": ["Each charge's spin was chosen at a k-point that splits degenerate levels, and in PBEsol unless another came close there, so a higher one may be the true one.", "The remaining notes are on the crystal's structure and ground state.", "The gap in r²SCAN is typically 20 to 30% too narrow, by our tests."], "caution": "Some of these results are doubtful; see the notes after them.", "structure": {"cell": {"a": 12.096, "b": 6.43, "c": 11.062, "beta": 118.26}, "sites": [["Na", "8f", 0.1348, 0.0907, 0.4563], ["Na", "8f", 0.1455, 0.3358, 0.1439], ["Si", "8f", 0.0644, 0.1973, 0.6912], ["Si", "8f", 0.0951, 0.4557, 0.8583]], "relaxed_in": "r²SCAN", "starting_structure": "a measured one from the Crystallography Open Database"}, "values": {"host_band_gap_eV": 1.85, "stable_charges": [2, 1, 0, -1, -2], "transition_levels": [{"charges": "+2/+1", "above_valence_band_eV": 0.34, "below_conduction_band_eV": 1.51}, {"charges": "+1/0", "above_valence_band_eV": 0.75, "below_conduction_band_eV": 1.09}, {"charges": "0/-1", "above_valence_band_eV": 1.53, "below_conduction_band_eV": 0.31}, {"charges": "-1/-2", "above_valence_band_eV": 1.81, "below_conduction_band_eV": 0.03}]}, "ground_state": {"method": "r²SCAN", "program": "our DFT code", "energy_above_hull_meV_per_atom": 0, "magnetic_order": "none"}, "notes_on_the_results": {"notes": ["Charges from +2 to −2 were calculated, in a supercell of 48 atoms whose images lie 11.1 Å apart. There, at one mean-value k-point, away from Γ, VASP relaxed 15 defect structures with PBEsol, and then, with r²SCAN, the best at each charge that the defect held. A relaxation stops, often at its first step in the second functional, once it is predicted to gain under 4 meV more in the first or 8 meV in the second, and that gain is counted. One that runs out of steps may have up to 50 meV left. The size correction (after Kumagai and Oba) uses a static permittivity of 12.3 to 16.2 by axis. Of two sites it is on the one that is lowest at a charge of 0, by 0.01 eV in PBEsol. Its other charges were started only there, and on another site its levels may differ.", "VASP then ran DD-RSH-CAM on five of the defect's structures and on the perfect cell, with the atoms held. Those are the states that were stable in r²SCAN or might become so, and the hybrid hasn't tested any other charge. The valence-band top is the perfect cell's highest level, moved by r²SCAN's step from its k-point to the true top, and the gap of 1.8 eV is DD-RSH-CAM's by our DFT code. DD-RSH-CAM's share of exact exchange falls from 100% at short range to 13% at long range, which is the inverse of the crystal's electronic permittivity, and is half way between at 0.4 Å.", "As the Fermi level rises through the gap, the defect's charge goes from +2 to +1, then 0, then −1, then −2. (+2/+1) lies 0.34 eV above the valence-band top and 1.51 eV below the conduction-band bottom. (+1/0) lies 0.75 eV above the valence-band top and 1.09 eV below the conduction-band bottom. (0/−1) lies 1.53 eV above the valence-band top and 0.31 eV below the conduction-band bottom. (−1/−2) lies 1.81 eV above the valence-band top and 0.03 eV below the conduction-band bottom.", "Counting from the valence-band top, the study from r²SCAN's energies, in HSE06's gap of 1.7 eV, has (+2/+1) at 0.17 eV; (+1/0) at 0.62 eV; (0/−1) at 1.46 eV. That puts (+2/+1) 1.51 eV, (+1/0) 1.05 eV and (0/−1) 0.22 eV below HSE06's conduction-band bottom.", "At a charge of 0, with two unpaired electrons and 69% of the atoms' spin on three Si, its 3 nearest Si (at first 2.38 to 2.46 Å away) move by up to 0.2 Å outwards and 0.4 Å inwards, and its nearest Na (at first 2.86 Å away) moves about 0.35 Å inwards. At a charge of −1, with one unpaired electron and 59% of the atoms' spin on two Si, its 3 nearest Si (at first 2.38 to 2.46 Å away) move by up to 0.2 Å outwards and 0.6 Å inwards, and its nearest Na (at first 2.86 Å away) moves about 0.5 Å inwards. At a charge of +1, with one unpaired electron and 66% of the atoms' spin on two Si, its 3 nearest Si (at first 2.38 to 2.46 Å away) move by up to 0.2 Å outwards and 0.3 Å inwards, and its nearest Na (at first 2.86 Å away) moves about 0.3 Å inwards. At a charge of −2, its 3 nearest Si (at first 2.38 to 2.46 Å away) move by up to 0.2 Å outwards and 0.6 Å inwards, and its nearest Na (at first 2.86 Å away) moves about 0.6 Å inwards. At a charge of +2, its 3 nearest Si (at first 2.38 to 2.46 Å away) move by up to 0.2 Å outwards and 0.1 Å inwards, and its nearest Na (at first 2.86 Å away) moves about 0.1 Å inwards.", "That near the conduction-band bottom, and at so high a charge, (−1/−2) may not lie in the gap at all, given the error of the correction for the cell's size."], "on_the_method": {"known_error": "This sort of defect wasn't checked systematically, but donors' levels deeper than 0.1 eV were 0.4 eV from measured ones on average, and anion vacancies' 0.2 eV."}}, "run_times": {"this_property": ["Our DFT code, r²SCAN DFPT permittivity and Born charges with their ground state (16 atoms, 48 k-points, further k-points of its own for the field's response): 62 s on 16 vCPUs (AMD EPYC).", "Our DFT code, RPA@r²SCAN dielectric matrix at one q-point with its ground state (16 atoms, 3 k-points, 1,580 empty bands, 150 eV screening cutoff): 26 s on 16 vCPUs (AMD EPYC).", "Our DFT code, DD-RSH-CAM single point (16 atoms, 60 k-points): 91 s on 32 vCPUs (Intel Xeon).", "Our DFT code, DD-RSH-CAM's screened stand-in single point with band energies (16 atoms, 60 k-points, bands at 4 k-points): 3.2 min on 32 vCPUs (Intel Xeon).", "Our DFT code, r²SCAN single point (16 atoms, 24 k-points): 5 s on 4 vCPUs (AMD EPYC).", "Our DFT code, HSE06 single point with band energies (16 atoms, 60 k-points, bands at 4 k-points): 2.6 min on 32 vCPUs (Intel Xeon).", "Our DFT code, r²SCAN single point with band energies (16 atoms, 60 k-points, bands at 4 k-points): 8 s on 4 vCPUs (AMD EPYC 9R45).", "Our DFT code, r²SCAN DFPT Γ-point phonons, permittivity and Born charges with their ground state (16 atoms, 48 k-points, further k-points of its own for the field's response): 78 s on 16 vCPUs (AMD EPYC).", "pydefect, finite-size charge corrections, 20 runs: 2 to 3 s each on 4 vCPUs (AMD EPYC), summing to 52 s.", "Its runs, timed or not, include those on the perfect crystal, and the semilocal search for the defect's structures."]}}